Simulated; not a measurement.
{"formula": "BaHfN2", "space_group": "P4/nmm", "property": "electronic permittivity and Born charges", "method": {"name": "HSE06 perturbation theory, with the ions held, on the structure from r²SCAN", "program": "dft", "known_error": "In our tests of HSE06 on 19 crystals without moments, the electronic permittivity was typically 2% from the measured one, and at worst 35% too low."}, "notes": ["The indices and the reflectance, at normal incidence, hold well below the gap and above the vibrations, and the polarisability is by Clausius and Mossotti's relation. A single permittivity is a mean over directions, and the single index and the reflectance follow from the mean electronic permittivity. The principal indices are listed lowest first, and the birefringence is their spread.", "Tensors have x along a and y in the plane of a and b, and a Born tensor is that of the atom at its site's listed position, with a row for each direction of the field. An element's sites are numbered in the structure's order.", "The structure's stability wasn't tested in HSE06.", "The values leave out spin–orbit coupling.", "The remaining notes are on the crystal's structure and ground state.", "The gap in r²SCAN is typically 20 to 30% too narrow, by our tests."], "values": {"electronic_permittivity": 5.98, "refractive_index": 2.45, "principal_refractive_indices": [2.433, 2.433, 2.47], "birefringence": 0.037, "reflectance_below_the_gap": 0.176, "electronic_polarisability_Å3_per_formula_unit": 10.7, "electronic_permittivity_tensor": [[5.92, 0, 0], [0, 5.92, 0], [0, 0, 6.1]], "born_charges_e": [{"site": "Ba", "mean": 2.79, "tensor": [[2.65, 0, 0], [0, 2.65, 0], [0, 0, 3.06]]}, {"site": "Hf", "mean": 4.02, "tensor": [[4.4, 0, 0], [0, 4.4, 0], [0, 0, 3.24]]}, {"site": "N1", "mean": -3.55, "tensor": [[-4.47, 0, 0], [0, -4.47, 0], [0, 0, -1.72]]}, {"site": "N2", "mean": -3.25, "tensor": [[-2.59, 0, 0], [0, -2.59, 0], [0, 0, -4.59]]}]}, "structure": {"origin_choice": 2, "cell": {"a": 4.132, "c": 8.394}, "sites": [["Ba", "2c", 0.25, 0.25, 0.3486], ["Hf", "2c", 0.25, 0.25, 0.9145], ["N", "2a", 0.75, 0.25, 0], ["N", "2c", 0.25, 0.25, 0.679]], "relaxed_in": "r²SCAN", "starting_structure": "a calculated one from the Materials Project"}, "ground_state": {"method": "r²SCAN", "program": "dft", "energy_above_hull_meV_per_atom": 0, "magnetic_order": "none"}, "run_times": {"this_property": ["HSE06 single point (8 atoms, 36 k-points): 8 s on 16 vCPUs (AMD EPYC).", "HSE06 DFPT permittivity and Born charges with their ground state (8 atoms, 36 k-points, 144-point k-mesh for the field's response in a reduced basis, 18-point k-mesh for the exact exchange in that response): 10 min on 32 vCPUs (AMD EPYC).", "Together these used 5.5 vCPU-hours."]}}